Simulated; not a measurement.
{"formula": "PrCo12B6", "space_group": "R-3m", "property": "magnetic ground state among collinear orders", "method": {"name": "r²SCAN", "program": "our DFT code", "known_error": "On metals of V to Ni other than oxides and halides in our tests, it told rightly whether a magnet has a net moment or is an antiferromagnet in 82 of 96, made strong magnets' net moments 14% too large on average, and gave moments to 13 of 22 that have no magnetic order. Its competing phases and elements may have used one too. Put on one zero, their energies agreed within 0.13 meV per atom in nine of ten, but about one magnetic run in fifty ended in another state."}, "notes": ["The moments are spins alone, and a site's is that within a sphere whose radius is about 0.4 of its atom's shortest bond.", "A label such as Co1 counts that element's sites, in the structure's order.", "Moments that are too large can reverse the polarisation's sign, as they do in iron.", "Pr is calculated as trivalent, with its 4f electrons held in the core, so their moment and levels are left out. Its PAW file is pslibrary's, regenerated with an added f projector that was set by agreement with VASP.", "In our tests r²SCAN made most magnetic metals' net moments too large, a few by over half. A weak moment can be several times too large, and even a large one may not be real."], "caution": "Some of these results are doubtful; see the notes after them.", "structure": {"cell": {"a": 9.399, "c": 7.4}, "sites": [["Pr", "3a", 0, 0, 0], ["Co", "18g", 0.3663, 0, 0.5], ["Co", "18h", 0.0916, 0.9084, 0.37], ["B", "18h", 0.1475, 0.8525, 0.6233]], "relaxed_in": "r²SCAN", "starting_structure": "a calculated one from the Materials Project"}, "values": {"magnetic_order_without_4f_moments": "ferromagnetic", "kind_of_order_is_decided_in_this_method": true, "net_moment_without_4f_moments_μB_per_formula_unit": 9.62, "magnetisation_without_4f_moments_T": 0.59, "site_moments_without_4f_moments_μB": {"Pr": -0.09, "Co1": 0.47, "Co2": 1.35, "B": -0.07}, "spin_polarisation_at_fermi_level_percent_without_4f_moments": -27, "list_of_orders": [{"order": "parallel spins", "energy_meV_per_magnetic_atom": 0}, {"order": "spins opposed in none of the Co2–Co2 pairs at 2.43 Å, 1/12 of the Co1–Co2 pairs at 2.47 Å and 1/6 of the Co2–Co2 pairs at 2.50 Å", "energy_meV_per_magnetic_atom": 10.9}, {"order": "spins opposed in none of the Co2–Co2 pairs at 2.43 Å, 1/6 of the Co1–Co2 pairs at 2.47 Å and 1/3 of the Co2–Co2 pairs at 2.50 Å", "energy_meV_per_magnetic_atom": 27}, {"order": "spins opposed in all of the Co2–Co2 pairs at 2.43 Å and none at 2.50 Å (1.4 μB on only half of the Co)", "energy_meV_per_magnetic_atom": 86}]}, "ground_state": {"method": "r²SCAN", "program": "our DFT code", "energy_above_hull_meV_per_atom": 0}, "notes_on_the_results": {"notes": ["By their coarse meshes of k-points, the list's energies can be several meV off.", "The polarisation is averaged over about 0.1 eV, and is negative since it favours the minority spin.", "This is the lowest state found from 12 collinear starts. The list's distances and energies, per magnetic atom, are from rougher runs with fewer k-points, on the structure relaxed from parallel spins. With the two compared states relaxed and with the full k-points, the best other state of short period (spins opposed in none of the Co2–Co2 pairs at 2.43 Å, 1/6 of Co1–Co2 at 2.47 Å and 1/3 of Co2–Co2 at 2.50 Å) lies 22 meV per magnetic atom higher. An order that turns over less often, as with two layers up and two down, or unevenly, as with one spin in four, lies closer to parallel spins, at +8.5 meV per magnetic atom with the full k-points, but isn't counted as the best other state. The list leaves out further states, from +75 up. The atoms that count as magnetic here are half of the Co."]}}